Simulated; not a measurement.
{"formula": "Li(NH3)BH4", "space_group": "Pnma", "property": "effective masses", "method": {"name": "r²SCAN+rVV10 without spin–orbit coupling or phonons, as the bare bands' conductivity masses, averaged over each edge's carriers at 300 K", "program": "The DFT code and BoltzTraP2 26.3.1", "known_error": "We have no test on bands as narrow as its holes', whose masses depend strongly on the functional, and whose real carriers often hop as small polarons, while in our tests the electrons' masses of 12 semiconductors were 8% off HSE06's."}, "notes": ["A carrier's mass is the harmonic mean over directions.", "The distance to the next band is the least at one k-point, among the states within 0.1 eV of the edge.", "The remaining notes are on the crystal's structure and ground state.", "The gap in r²SCAN+rVV10 is typically 20 to 30% too narrow, by our tests."], "structure": {"cell": {"a": 5.673, "b": 4.392, "c": 14.001}, "sites": [["Li", "4c", 0.1235, 0.25, 0.0737], ["B", "4c", 0.0785, 0.25, 0.8998], ["N", "4c", 0.4235, 0.25, 0.15], ["H", "4c", 0.2629, 0.25, 0.9454], ["H", "4c", 0.3876, 0.25, 0.2212], ["H", "4c", 0.408, 0.25, 0.5459], ["H", "8d", 0.0291, 0.0666, 0.3616], ["H", "8d", 0.0714, 0.0261, 0.8487]], "relaxed_in": "r²SCAN+rVV10", "starting_structure": "a calculated one from the Materials Project"}, "values": {"electron_mass_mₑ": 0.76, "electron_masses_by_direction_mₑ": {"along a": 0.59, "along b": 0.85, "along c": 0.95}, "electron_density_of_states_mass_mₑ": 0.77, "effective_density_of_conduction_states_at_300_K_per_cm3": 1.7e+19, "conduction_bottom_at": "Γ", "distance_to_the_next_conduction_band_eV": 0.22, "hole_mass_mₑ": 4.6, "hole_masses_by_direction_mₑ": {"along b": 3.7, "along a": 4.0, "along c": 7.8}, "hole_density_of_states_mass_mₑ": 7.7, "effective_density_of_valence_states_at_300_K_per_cm3": 5.3e+20, "valence_top_at": "Γ", "distance_to_the_next_valence_band_eV": 0.0}, "ground_state": {"method": "r²SCAN+rVV10", "program": "dft", "energy_above_hull_meV_per_atom": 0, "magnetic_order": "none"}, "run_times": {"this_property": ["r²SCAN+rVV10 single point with band energies, 6 runs (40 atoms, 24 k-points): from 6 s (bands at 42 k-points) to 23 s (bands at 320 k-points) on 16 vCPUs (AMD EPYC), summing to 75 s.", "r²SCAN+rVV10 single point with band energies (40 atoms, 24 k-points, bands at 1 k-point): 9 s on 4 vCPUs (AMD EPYC).", "BoltzTraP2, band interpolation and Boltzmann transport (40 atoms, 10 bands, 469 irreducible k-points): 18 s on 4 vCPUs (AMD EPYC).", "Together these used 22 vCPU-minutes."]}}